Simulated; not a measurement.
{"formula": "NaBa4CuO4(CO3)2", "space_group": "I-42m", "property": "electric field gradients and quadrupole couplings", "method": {"name": "r²SCAN", "program": "dft", "known_error": "In our tests on 74 crystals, 83 quadrupole couplings of various elements lay typically 10% from the measured ones, and within 25% four times in five, though small ones can be far off."}, "notes": ["The gradients are for atoms at rest. Vzz is the tensor's principal value of largest size. A coupling is the size of eQVzz/h, for the isotope's tabulated quadrupole moment Q (Stone, IAEA, INDC(NDS)-0833, 2021). A site's number counts its element's sites in the structure's order.", "The remaining notes are on the crystal's structure and ground state.", "In our tests on oxides and fluorides of Cu or Ag that is beyond divalent, the gap in r²SCAN was typically 45 to 65% narrower than HSE06's, which may itself be too wide."], "caution": "Some of these results are doubtful; see the notes after them.", "values": {"sites": {"Na": {"Vzz_1e21_V_per_m2": 0.78, "asymmetry": 0.0, "isotope": "23Na", "quadrupole_coupling_size_MHz": 1.96, "highest_NQR_line_MHz": 0.979}, "Ba": {"Vzz_1e21_V_per_m2": 4.02, "asymmetry": 0.71, "isotope": "137Ba", "quadrupole_coupling_size_MHz": 23.0, "highest_NQR_line_MHz": 12.4}, "Cu": {"Vzz_1e21_V_per_m2": -8.76, "asymmetry": 0.0, "Vzz_axis": "along c", "isotope": "63Cu", "quadrupole_coupling_size_MHz": 46.6, "highest_NQR_line_MHz": 23.3}, "C": {"Vzz_1e21_V_per_m2": 3.08, "asymmetry": 0.1}, "O1": {"Vzz_1e21_V_per_m2": 11.8, "asymmetry": 1.0, "isotope": "17O", "quadrupole_coupling_size_MHz": 7.28, "highest_NQR_line_MHz": 1.93}, "O2": {"Vzz_1e21_V_per_m2": -11.9, "asymmetry": 0.96, "isotope": "17O", "quadrupole_coupling_size_MHz": 7.36, "highest_NQR_line_MHz": 1.96}, "O3": {"Vzz_1e21_V_per_m2": 11.2, "asymmetry": 0.36, "isotope": "17O", "quadrupole_coupling_size_MHz": 6.92, "highest_NQR_line_MHz": 2.03}}}, "structure": {"cell": {"a": 5.826, "c": 15.427}, "sites": [["Na", "2a", 0, 0, 0], ["Ba", "8h", 0, 0.5, 0.1173], ["Cu", "2b", 0, 0, 0.5], ["C", "4e", 0, 0, 0.2322], ["O", "4e", 0, 0, 0.148], ["O", "8i", 0.1367, 0.1367, 0.2722], ["O", "8i", 0.2229, 0.2229, 0.5024]], "relaxed_in": "r²SCAN", "starting_structure": "a calculated one from the Materials Project"}, "ground_state": {"method": "r²SCAN", "program": "dft", "energy_above_hull_meV_per_atom": 0, "magnetic_order": "none"}, "notes_on_the_results": {"notes": ["By Löwdin's projections, Cu's d orbitals hold 9.17 electrons, and dxy + dx²−y² − (dxz + dyz)/2 − dz² is −0.65, with z along the axis of Vzz. These counts move charge from anions to cations, so they compare only between sites with like neighbours, and to about 0.03 electron. A positive imbalance makes Vzz more positive, but uneven p orbitals, which aren't counted, often outweigh it.", "Where the asymmetry is near 1, Vzz's sign and axis say little."]}, "run_times": {"this_property": ["r²SCAN single point with electric field gradients (18 atoms, 147 k-points): 17 s on 4 vCPUs (AMD EPYC).", "r²SCAN single point (18 atoms, 147 k-points): 32 s on 4 vCPUs (AMD EPYC).", "Together these used 3.3 vCPU-minutes."]}}